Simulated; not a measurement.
{"formula": "RbAlBr4", "space_group": "Pnma", "property": "band gap", "method": {"name": "HSE06, without phonons or spin–orbit coupling, but for the values that name the coupling", "program": "dft"}, "notes": ["Coordinates of k are in the reciprocal axes of the conventional cell."], "caution": "The crystal's structure or ground state is in some doubt; see the notes after the results.", "values": {"band_gap_eV": 5.51, "gap_type": "direct", "valence_top_at": "Γ", "conduction_bottom_at": "Γ", "least_direct_gap_eV": 5.51, "band_gap_with_spin_orbit_eV": 5.44}, "structure": {"cell": {"a": 11.342, "b": 7.406, "c": 9.903}, "sites": [["Rb", "4c", 0.1892, 0.25, 0.1995], ["Al", "4c", 0.0672, 0.25, 0.6881], ["Br", "4c", 0.2381, 0.25, 0.5624], ["Br", "4c", 0.3999, 0.25, 0.943], ["Br", "8d", 0.0697, 0.0003, 0.8278]], "relaxed_in": "r²SCAN+rVV10", "starting_structure": "a calculated one from the Materials Project"}, "ground_state": {"method": "r²SCAN+rVV10", "program": "dft", "energy_above_hull_meV_per_atom": 0, "band_gap_eV": 4.92, "magnetic_order": "none"}, "notes_on_the_results": {"notes": ["The valence bands are as high at the zone-boundary point k = (0.5, 0, 0.5), to within 0.01 eV.", "The gap with spin–orbit coupling is HSE06's, less the 0.07 eV that the coupling takes from the gap in r²SCAN on this structure.", "The remaining notes are on the crystal's structure and ground state.", "The crystal's relaxation moved far from the starting structure."], "on_the_method": {"known_error": "In our tests on ten ionic halides to which it gave 4 to 6 eV, HSE06 was 1.1 to 2.6 eV narrower than the measured band gap."}}, "run_times": {"this_property": ["HSE06 single point with band energies (24 atoms, 8 k-points, bands at 4 k-points): 25 s on 32 vCPUs (Intel Xeon).", "r²SCAN single point (24 atoms, 12 k-points): 10 s on 4 vCPUs (Intel Xeon).", "r²SCAN single point (24 atoms, 54 k-points): 7 s on 16 vCPUs (AMD EPYC).", "r²SCAN single point with band energies, 2 runs (24 atoms, 12 k-points): 6 s (bands at 18 k-points) and 23 s (bands at 48 k-points) on 16 vCPUs.", "r²SCAN+SOC single point with band energies (24 atoms, 12 k-points, with a search for the band edges over many further k-points): 38 s on 16 vCPUs (AMD EPYC).", "Together these used 34 vCPU-minutes.", "Of these, the runs added for a study of the band edges with spin–orbit coupling (methods run: r²SCAN, r²SCAN+SOC) used 20 vCPU-minutes.", "A calculation may also rest on runs that weren't added for it."]}}